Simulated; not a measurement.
{"formula": "K4Er3InO8", "space_group": "R-3m", "property": "relaxed structure and formation energy", "method": {"name": "r²SCAN", "program": "our DFT code", "known_error": "On compounds of trivalent lanthanides with 4f in the core in our tests, it missed measured volumes by 1.5% and five formation enthalpies by 0.1 eV per atom on average. Its competing phases and elements may have used any of our builds. Put on one zero, their energies agreed within 0.13 meV per atom in nine of ten, but about one magnetic run in fifty ended in another state."}, "notes": ["A learned potential took the relaxation's first steps, and DFT finished it. No distortion of lower symmetry was looked for, except any that an order of spins or orbitals brings, so the crystal may be unstable against one.", "The hull is built from a list of measured and predicted phases of these elements, in the same method. Most of those were relaxed by a learned potential and then loosely by DFT, which in a few left the potential's cell as it was.", "A label such as K1 counts that element's sites, in the structure's order.", "Our list of phases has no other structure of this formula, so none was compared.", "Er is calculated as trivalent, with its 4f electrons held in the core, so their moment and levels are left out. Its PAW file is pslibrary's, regenerated with an added f projector that was set by agreement with VASP.", "Holding 4f in the core leaves false steps in formation energy from one lanthanide to the next. In our tests against measurement, and relative to La₂O₃, the sesquioxides in plain r²SCAN are bound too weakly by 0.4 eV for each Pr, 0.25 for Nd and 0.1 for Sm, and too strongly by up to 0.1 for Tb to Er and 0.2 for Tm. Gd's and Lu's, with 4f in the valence, are 0.15 and 0.2 too weak on that scale. The steps are smaller in alloys. The energy above the hull mostly cancels these steps. A frozen 4f shell overstates the lanthanides' contraction. In our r²SCAN tests against measured cells, insulators' volumes were typically 2% too large with Pr or Nd and 1 to 2% too small with Dy to Tm, against 0.5% too large with Y, La or Lu.", "The gap in r²SCAN is usually too narrow, but the 4f levels that are left out, above all Pr's and Tb's, can really lie inside a wide gap, and make the real one narrower still."], "caution": "Some of these results are doubtful; see the notes after them.", "structure": {"cell": {"a": 6.763, "c": 18.541}, "sites": [["K", "3a", 0, 0, 0], ["K", "9e", 0.5, 0, 0], ["Er", "9d", 0.5, 0, 0.5], ["In", "3b", 0, 0, 0.5], ["O", "6c", 0, 0, 0.2279], ["O", "18h", 0.1657, 0.8343, 0.5623]], "relaxed_in": "r²SCAN", "before_relaxation": {"source": "a calculated one from the Alexandria database", "space_group": "R-3m", "cell": {"a": 6.842, "c": 18.746}, "sites": [["K", "3a", 0, 0, 0], ["K", "9e", 0.5, 0, 0], ["Er", "9d", 0.5, 0, 0.5], ["In", "3b", 0, 0, 0.5], ["O", "6c", 0, 0, 0.2277], ["O", "18h", 0.1666, 0.8334, 0.5623]]}}, "values": {"formation_energy_eV_per_atom": -2.745, "energy_above_hull_meV_per_atom": 18, "band_gap_eV": 3.63, "density_g_per_cm3": 6.11, "volume_Å3_per_atom": 15.3, "magnetic_order_without_4f_moments": "none", "dimensions_of_bonding": 3, "is_polar": false, "nearest_neighbours_Å": {"Er–O": 2.26, "In–O": 2.26, "K–O": 2.75}, "neighbours": {"K1": "6 O at 2.76 Å [KO₆ octahedron, angles 76 to 104°]", "K2": "6 O (4 at 2.75 and 2 at 2.76 Å) [KO₆ octahedron, angles 76 to 104°]", "Er": "6 O (2 at 2.26 and 4 at 2.27 Å) [ErO₆ octahedron, angles 83 to 97°]", "In": "6 O at 2.26 Å [InO₆ octahedron, angles 84 to 96°]", "O1": "3 Er at 2.26 Å and 3 K at 2.76 Å", "O2": "1 In at 2.26 Å, 2 Er at 2.27 Å and 3 K (2 at 2.75 and 1 at 2.76 Å)"}, "shortest_distances_of_other_pairs_Å": {"K–K": 3.38, "Er–Er": 3.38, "Er–In": 3.38, "K–Er": 3.66, "K–In": 3.66}, "lowest_mixture_of_other_formulas": [{"formula": "KErO2", "space_group": "R-3m", "share_of_atoms": 0.75, "formation_energy_eV_per_atom": -3.078, "structure_is_from": "the Materials Project"}, {"formula": "KInO2", "space_group": "R-3m", "share_of_atoms": 0.25, "formation_energy_eV_per_atom": -1.816, "structure_is_from": "the Materials Project"}], "energy_above_that_mixture_meV_per_atom": 18}, "notes_on_the_results": {"notes": ["Through its 6 O, Er shares edges with 4 Er and 2 In. Through its 6 O, In shares edges with 6 Er. That count leaves out K.", "The formation energy is relative to bcc K, hcp Er (taken without spin, though weak 5d moments would lower that metal by about 20 meV per atom in r²SCAN with 4f frozen), tetragonal In and O₂ molecules.", "No moments survive from a start with parallel spins.", "Whether the band gap is direct is left open, since the calculated cell is nearly 4 copies of a smaller one, whose bands it folds together."]}, "run_times": {"relaxation_and_ground_state": ["The learned potential PET-OMat, first guess at the structure, which DFT may not use (16 atoms): 10 s on 4 vCPUs (AMD EPYC).", "Our DFT code, r²SCAN single point, 2 runs (16 atoms): 7 s (50 k-points, spin-polarised) and 9 s (196 k-points) on 4 vCPUs (AMD EPYC).", "Our DFT code, r²SCAN relaxation (16 atoms, 50 k-points, 5 steps): 8 s on 4 vCPUs (AMD EPYC).", "Our DFT code, r²SCAN single point with band energies, 2 runs (16 atoms, 50 k-points): 5 s (bands at 3 k-points) and 8 s (bands at 32 k-points) on 4 vCPUs (AMD EPYC).", "Together these used 3.1 vCPU-minutes."]}}